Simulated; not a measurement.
{"series": "Core levels of the products of the adsorption of SiH2Cl2 on Ge(100)", "what_changes": "how the surface is ended", "about": "These values are gathered from the members' own records, and the series may have further members that aren't given here. A pair of members is compared in the methods that have both. The methods disagree on it if two put it in opposite orders, each by more than any stated margin, and it's otherwise too close to tell if one is within that margin. Signs are counted likewise. A percentage is null where the mean size is within the margin. Agreement between methods doesn't show that they're right.", "quantities": [{"quantity": "Si 2p3/2 binding energy from the clean face's vacuum level, in eV", "methods_and_checks": ["Plane-wave PAW DFT in VASP 6.6.1, as the difference of total energies with and without a core hole, corrected on a surface for the hole's periodic images. Each functional takes the same structure, which r²SCAN+rVV10 in our DFT code relaxed, mostly from a learned potential's proposal. Each element's binding energies are tied to one measured line, so the functionals' agreement on their size shows little, and it's their changes between members that test them. The runs have a frozen core, and on our test molecules r²SCAN's 2p shifts of Al, Si, P and S were on average 6 to 7% larger than all-electron PySCF's, by up to 0.6 eV, and some metals' were off by as large a share or more. A small shift whose initial- and final-state parts nearly cancel can be off by a larger one. A member with unlike atoms of an element gives the sort that its note names. Unless the quantity names an element, that atom can be of another element from one member to the next, as the one that binds comes first. Outside metals each face has its own zero, its vacuum level, so a change of binding energy between faces includes that of their potentials, and spectra wouldn't show it as it stands. Members can differ in their site and coverage, and their own records have the known errors."], "members": [{"member": "bare Ge(100), with buckled dimers (p(2×2))", "note": "2p3/2 of Si in ClH2Si, bonded to 2 H and Cl, and to Ge of the surface; its sort is unchecked against measurements", "r²SCAN": 105.74, "HSE06": 105.75, "PBEsol": 105.63}, {"member": "Ge(100)-(2×1), with one OH and one H on each dimer, and every OH on the same side of the row", "note": "2p3/2 of Si in Cl2HSi, bonded to H and 2 Cl, and to O of the surface; its sort is unchecked against measurements", "r²SCAN": 107.67, "HSE06": 107.76, "PBEsol": 107.47}], "agreement": {"margin": 0.1, "all methods": {"on_each_member's_sign": {"agree": 2, "disagree": 0}, "on_each_pair's_order": {"agree": 1, "disagree": 0}}, "HSE06 against r²SCAN": {"on_each_member's_sign": {"agree": 2, "disagree": 0}, "on_each_pair's_order": {"agree": 1, "disagree": 0}, "mean_difference": 0.05, "mean_absolute_difference_as_percent_of_the_mean_size": 0.0, "mean_absolute_difference_in_changes_between_members_as_percent_of_their_mean_size": 4.1}, "PBEsol against r²SCAN": {"on_each_member's_sign": {"agree": 2, "disagree": 0}, "on_each_pair's_order": {"agree": 1, "disagree": 0}, "mean_difference": -0.155, "mean_absolute_difference_as_percent_of_the_mean_size": 0.1, "mean_absolute_difference_in_changes_between_members_as_percent_of_their_mean_size": 4.7}}}, {"quantity": "shift from free SiH2Cl2's Si bonded to 2 H and 2 Cl, in eV", "methods_and_checks": ["Plane-wave PAW DFT in VASP 6.6.1, as the difference of total energies with and without a core hole, corrected on a surface for the hole's periodic images. Each functional takes the same structure, which r²SCAN+rVV10 in our DFT code relaxed, mostly from a learned potential's proposal. Each element's binding energies are tied to one measured line, so the functionals' agreement on their size shows little, and it's their changes between members that test them. The runs have a frozen core, and on our test molecules r²SCAN's 2p shifts of Al, Si, P and S were on average 6 to 7% larger than all-electron PySCF's, by up to 0.6 eV, and some metals' were off by as large a share or more. A small shift whose initial- and final-state parts nearly cancel can be off by a larger one. A member with unlike atoms of an element gives the sort that its note names. Unless the quantity names an element, that atom can be of another element from one member to the next, as the one that binds comes first. Outside metals each face has its own zero, its vacuum level, so a change of binding energy between faces includes that of their potentials, and spectra wouldn't show it as it stands. Members can differ in their site and coverage, and their own records have the known errors."], "members": [{"member": "bare Ge(100), with buckled dimers (p(2×2))", "note": "2p3/2 of Si in ClH2Si, bonded to 2 H and Cl, and to Ge of the surface; counted from free SiH2Cl2's Si bonded to 2 H and 2 Cl; its sort is unchecked against measurements", "r²SCAN": -3.11, "HSE06": -3.13, "PBEsol": -3.11}, {"member": "Ge(100)-(2×1), with one OH and one H on each dimer, and every OH on the same side of the row", "note": "2p3/2 of Si in Cl2HSi, bonded to H and 2 Cl, and to O of the surface; counted from free SiH2Cl2's Si bonded to 2 H and 2 Cl; its sort is unchecked against measurements", "r²SCAN": -1.17, "HSE06": -1.12, "PBEsol": -1.27}], "agreement": {"margin": 0.1, "all methods": {"on_each_member's_sign": {"agree": 2, "disagree": 0}, "on_each_pair's_order": {"agree": 1, "disagree": 0}}, "HSE06 against r²SCAN": {"on_each_member's_sign": {"agree": 2, "disagree": 0}, "on_each_pair's_order": {"agree": 1, "disagree": 0}, "mean_difference": 0.015, "mean_absolute_difference_as_percent_of_the_mean_size": 1.6, "mean_absolute_difference_in_changes_between_members_as_percent_of_their_mean_size": 3.6}, "PBEsol against r²SCAN": {"on_each_member's_sign": {"agree": 2, "disagree": 0}, "on_each_pair's_order": {"agree": 1, "disagree": 0}, "mean_difference": -0.05, "mean_absolute_difference_as_percent_of_the_mean_size": 2.3, "mean_absolute_difference_in_changes_between_members_as_percent_of_their_mean_size": 5.2}}}, {"quantity": "Cl 2p3/2 binding energy from the clean face's vacuum level, in eV", "methods_and_checks": ["Plane-wave PAW DFT in VASP 6.6.1, as the difference of total energies with and without a core hole, corrected on a surface for the hole's periodic images. Each functional takes the same structure, which r²SCAN+rVV10 in our DFT code relaxed, mostly from a learned potential's proposal. Each element's binding energies are tied to one measured line, so the functionals' agreement on their size shows little, and it's their changes between members that test them. The runs have a frozen core, and on our test molecules r²SCAN's 2p shifts of Al, Si, P and S were on average 6 to 7% larger than all-electron PySCF's, by up to 0.6 eV, and some metals' were off by as large a share or more. A small shift whose initial- and final-state parts nearly cancel can be off by a larger one. A member with unlike atoms of an element gives the sort that its note names. Unless the quantity names an element, that atom can be of another element from one member to the next, as the one that binds comes first. Outside metals each face has its own zero, its vacuum level, so a change of binding energy between faces includes that of their potentials, and spectra wouldn't show it as it stands. Members can differ in their site and coverage, and their own records have the known errors."], "members": [{"member": "bare Ge(100), with buckled dimers (p(2×2))", "note": "2p3/2 of Cl, bonded to Ge of the surface; its sort is unchecked against measurements", "r²SCAN": 203.12, "HSE06": 203.07, "PBEsol": 203.1}, {"member": "Ge(100)-(2×1), with one OH and one H on each dimer, and every OH on the same side of the row", "note": "2p3/2 of Cl in Cl2HSi, bonded to Si; its sort is unchecked against measurements", "r²SCAN": 204.91, "HSE06": 204.93, "PBEsol": 204.86}], "agreement": {"margin": 0.1, "all methods": {"on_each_member's_sign": {"agree": 2, "disagree": 0}, "on_each_pair's_order": {"agree": 1, "disagree": 0}}, "HSE06 against r²SCAN": {"on_each_member's_sign": {"agree": 2, "disagree": 0}, "on_each_pair's_order": {"agree": 1, "disagree": 0}, "mean_difference": -0.015, "mean_absolute_difference_as_percent_of_the_mean_size": 0.0, "mean_absolute_difference_in_changes_between_members_as_percent_of_their_mean_size": 3.9}, "PBEsol against r²SCAN": {"on_each_member's_sign": {"agree": 2, "disagree": 0}, "on_each_pair's_order": {"agree": 1, "disagree": 0}, "mean_difference": -0.035, "mean_absolute_difference_as_percent_of_the_mean_size": 0.0, "mean_absolute_difference_in_changes_between_members_as_percent_of_their_mean_size": 1.7}}}, {"quantity": "shift from free SiH2Cl2's Cl bonded to Si, in eV", "methods_and_checks": ["Plane-wave PAW DFT in VASP 6.6.1, as the difference of total energies with and without a core hole, corrected on a surface for the hole's periodic images. Each functional takes the same structure, which r²SCAN+rVV10 in our DFT code relaxed, mostly from a learned potential's proposal. Each element's binding energies are tied to one measured line, so the functionals' agreement on their size shows little, and it's their changes between members that test them. The runs have a frozen core, and on our test molecules r²SCAN's 2p shifts of Al, Si, P and S were on average 6 to 7% larger than all-electron PySCF's, by up to 0.6 eV, and some metals' were off by as large a share or more. A small shift whose initial- and final-state parts nearly cancel can be off by a larger one. A member with unlike atoms of an element gives the sort that its note names. Unless the quantity names an element, that atom can be of another element from one member to the next, as the one that binds comes first. Outside metals each face has its own zero, its vacuum level, so a change of binding energy between faces includes that of their potentials, and spectra wouldn't show it as it stands. Members can differ in their site and coverage, and their own records have the known errors."], "members": [{"member": "bare Ge(100), with buckled dimers (p(2×2))", "note": "2p3/2 of Cl, bonded to Ge of the surface; counted from free SiH2Cl2's Cl bonded to Si; its sort is unchecked against measurements", "r²SCAN": -3.33, "HSE06": -3.36, "PBEsol": -3.36}, {"member": "Ge(100)-(2×1), with one OH and one H on each dimer, and every OH on the same side of the row", "note": "2p3/2 of Cl in Cl2HSi, bonded to Si; counted from free SiH2Cl2's Cl bonded to Si; its sort is unchecked against measurements", "r²SCAN": -1.55, "HSE06": -1.5, "PBEsol": -1.6}], "agreement": {"margin": 0.1, "all methods": {"on_each_member's_sign": {"agree": 2, "disagree": 0}, "on_each_pair's_order": {"agree": 1, "disagree": 0}}, "HSE06 against r²SCAN": {"on_each_member's_sign": {"agree": 2, "disagree": 0}, "on_each_pair's_order": {"agree": 1, "disagree": 0}, "mean_difference": 0.01, "mean_absolute_difference_as_percent_of_the_mean_size": 1.6, "mean_absolute_difference_in_changes_between_members_as_percent_of_their_mean_size": 4.5}, "PBEsol against r²SCAN": {"on_each_member's_sign": {"agree": 2, "disagree": 0}, "on_each_pair's_order": {"agree": 1, "disagree": 0}, "mean_difference": -0.04, "mean_absolute_difference_as_percent_of_the_mean_size": 1.6, "mean_absolute_difference_in_changes_between_members_as_percent_of_their_mean_size": 1.1}}}, {"quantity": "shift from the substrate's own line, of a surface atom that the species has changed, in eV", "methods_and_checks": ["Plane-wave PAW DFT in VASP 6.6.1, as the difference of total energies with and without a core hole, corrected on a surface for the hole's periodic images. Each functional takes the same structure, which r²SCAN+rVV10 in our DFT code relaxed, mostly from a learned potential's proposal. Each element's binding energies are tied to one measured line, so the functionals' agreement on their size shows little, and it's their changes between members that test them. The runs have a frozen core, and on our test molecules r²SCAN's 2p shifts of Al, Si, P and S were on average 6 to 7% larger than all-electron PySCF's, by up to 0.6 eV, and some metals' were off by as large a share or more. A small shift whose initial- and final-state parts nearly cancel can be off by a larger one. A member with unlike atoms of an element gives the sort that its note names. Unless the quantity names an element, that atom can be of another element from one member to the next, as the one that binds comes first. Outside metals each face has its own zero, its vacuum level, so a change of binding energy between faces includes that of their potentials, and spectra wouldn't show it as it stands. Members can differ in their site and coverage, and their own records have the known errors."], "members": [{"member": "bare Ge(100), with buckled dimers (p(2×2))", "note": "3d5/2 of surface Ge bonded to 3 Ge, and to Cl of the species; its sort is unchecked against measurements", "r²SCAN": 0.49, "HSE06": 0.52, "PBEsol": 0.44}, {"member": "Ge(100)-(2×1), with one OH and one H on each dimer, and every OH on the same side of the row", "note": "3d5/2 of surface Ge bonded to H and 3 Ge; its sort is unchecked against measurements", "r²SCAN": 0.13, "HSE06": 0.12, "PBEsol": 0.1}], "agreement": {"margin": 0.1, "all methods": {"on_each_member's_sign": {"agree": 1, "disagree": 0, "too_close_to_tell": 1}, "on_each_pair's_order": {"agree": 1, "disagree": 0}}, "HSE06 against r²SCAN": {"on_each_member's_sign": {"agree": 2, "disagree": 0}, "on_each_pair's_order": {"agree": 1, "disagree": 0}, "mean_difference": 0.01, "mean_absolute_difference_as_percent_of_the_mean_size": 6.5, "mean_absolute_difference_in_changes_between_members_as_percent_of_their_mean_size": 11.1}, "PBEsol against r²SCAN": {"on_each_member's_sign": {"agree": 1, "disagree": 0, "too_close_to_tell": 1}, "on_each_pair's_order": {"agree": 1, "disagree": 0}, "mean_difference": -0.04, "mean_absolute_difference_as_percent_of_the_mean_size": 12.9, "mean_absolute_difference_in_changes_between_members_as_percent_of_their_mean_size": 5.6}}}]}